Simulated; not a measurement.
{"formula": "CuGaTe2", "space_group": "I-42d", "property": "point defect", "of": {"defect": "Ga on Te's site"}, "method": {"name": "r²SCAN+rVV10 supercell at one k-point, searched from several starting structures in PBEsol, corrected for its size, and set against HSE06's band edges", "program": "VASP 6.6.1, with our DFT code for the band edges and the permittivity, and pydefect 0.10.1 for the correction", "known_error": "This sort of defect wasn't checked systematically, but donors' levels deeper than 0.1 eV were 0.4 eV from measured ones on average, and anion vacancies' 0.6 eV; formation energies were 0.5 eV off for Schottky and Frenkel pairs, nearly all in halides, and a like calculation of neutral oxygen vacancies was 0.8 eV off."}, "notes": ["Charges from +1 to −3 were calculated, in a supercell of 48 atoms whose images lie 11.2 Å apart. There, at one mean-value k-point, away from Γ, VASP relaxed 16 defect structures with PBEsol, and then, with r²SCAN+rVV10, the best at each charge that the defect held. A relaxation stops, often at its first step in the second functional, once it is predicted to gain under 4 meV more in the first or 8 meV in the second, and that gain is counted. One that runs out of steps may have up to 50 meV left. The size correction (after Kumagai and Oba) uses a static permittivity of 13.0 to 13.7 by axis.", "The remaining notes are on the crystal's structure and ground state.", "r²SCAN+rVV10 puts Cu's and Ag's filled d levels too high, so such a compound's gap is typically 0.6 to 1.1 eV too narrow, and can close.", "With spin–orbit coupling a gap in r²SCAN+rVV10 is usually too narrow, so it needn't be nearer the real one than the gap without."], "caution": "Some of these results are doubtful; see the notes after them.", "structure": {"cell": {"a": 5.998, "c": 11.964}, "sites": [["Cu", "4a", 0, 0, 0], ["Ga", "4b", 0, 0, 0.5], ["Te", "8d", 0.2383, 0.25, 0.125]], "relaxed_in": "r²SCAN+rVV10", "starting_structure": "a calculated one from the Materials Project"}, "values": {"host_band_gap_eV": 1.39, "stable_charges": null, "transition_levels": [{"charges": "0/-1", "above_valence_band_eV": null, "below_conduction_band_eV": null}, {"charges": "-1/-2", "above_valence_band_eV": 1.2, "below_conduction_band_eV": 0.2}], "formation_energy_with_fermi_level_at_valence_band_top_eV": {"0": null, "-1": 2.72, "-2": 3.91, "-3": 5.52}, "formation_energy_with_fermi_level_in_mid_gap_eV": 2.02, "growth_for_these_energies": {"favours_the_defect": "most", "chemical_potentials_from_elements_at_0_K_eV": {"Ga": -0.4, "Te": -0.43}, "in_equilibrium_with": ["solid Cu₃Ga from the Materials Project", "solid GaTe from the Materials Project"]}, "opposite_growth": {"chemical_potentials_from_elements_at_0_K_eV": {"Ga": -1.12, "Te": 0.0}, "in_equilibrium_with": ["elemental Te", "solid Cu₂GaTe₃ from Alexandria"], "adds_to_formation_energy_eV": 1.15}, "unpaired_electrons": {"-1": 0, "-2": 1}, "capture_of_a_carrier": {"charge_before": -2, "captures": "hole", "zero_phonon_line_eV": 1.19, "relaxation_energy_eV": 0.11, "mean_phonon_energy_meV": 16, "huang_rhys_factor": null, "classical_barrier_to_nonradiative_capture_eV": null, "emission_peak_if_radiative_eV": 1.09, "emission_width_at_300_K_eV": 0.18}}, "ground_state": {"method": "r²SCAN+rVV10", "program": "our DFT code", "energy_above_hull_meV_per_atom": 0, "magnetic_order": "none"}, "notes_on_the_results": {"notes": ["Aligned by the mean electrostatic potential, HSE06's valence-band top lies 0.40 eV below r²SCAN+rVV10's, and its conduction-band bottom 0.21 eV above r²SCAN+rVV10's, whose gap is 0.78 eV with the supercell's settings. These values leave out spin–orbit coupling, which narrows the ground state's gap by 0.19 eV. Unless it is said below, a deep level stays put while those edges move, so its depth changes by that edge's shift.", "The level (0/−1) isn't settled, and came out shallow: a hydrogen-like model with a calculated band mass of 0.34 free-electron masses binds it by roughly 0.026 eV.", "At a charge of −2, with one unpaired electron and 39% of the atoms' spin on one Ga and one Cu, it has 2 Cu at 2.36 to 2.42 Å and 2 Ga at 2.47 Å, where Te had 2 Cu at 2.55 Å and 2 Ga at 2.64 Å, and lies 0.4 Å off the site. At a charge of −1, it has 2 Cu at 2.34 to 2.62 Å and 2 Ga at 2.49 Å, where Te had 2 Cu at 2.55 Å and 2 Ga at 2.64 Å, and lies 0.4 Å off the site.", "At a charge of −2 the defect can capture a hole from the valence-band top, which frees 1.19 eV. The atoms then move, by 2.5 amu^½ Å in mass-weighted distance, and give 0.11 eV to phonons, so the emission peaks at 1.09 eV. By the forces that set off that motion, the phonons' mean energy is 16 meV. That makes the band 0.10 eV wide at half its height in the cold, and 0.18 eV at 300 K. The classical barrier to capture and the Huang–Rhys factor are too sensitive to the small forces that were left on the initial structure to be given. Any error in HSE06's gap passes into these energies. Stiff modes rule the phonons' mean energy, so a Huang–Rhys factor made from it would be a lower bound. In our tests in GaN, this method's emission peaks were 0.15 to 0.9 eV too low.", "That near the conduction-band bottom, and at so high a charge, (−1/−2) may not lie in the gap at all, given the error of the correction for the cell's size.", "This method gives each carrier all of its band edge's move from r²SCAN to HSE06, or none of it, though a carrier may really take a part. Carriers in a wide orbital are given all of it, which raises the calculated state by 1.6 eV at a charge of +1, and may be too much. So the energy at a charge of +1 turns on that, and isn't settled. That leaves the list of stable charges and the level (0/−1) unsettled.", "These numbers aren't settled, and are only for information. The charges that came out stable are 0, −1 and −2. With the Fermi level at the valence-band top, the formation energy came out at 3.31 eV at a charge of +1 and 2.69 eV at 0. Counted from the valence-band top, the runs put the level (0/−1) at 0.03 eV.", "At a charge of −3, where it isn't stable, the last carriers may be the band's own, which only so small a cell holds near the defect. The level (−1/−2) lies inside r²SCAN's own conduction band, and would leave the gap if it moved with that edge to HSE06's. Only the nearest neighbours are listed, so longer bonds may be left out.", "The remaining notes are on the crystal's structure and ground state.", "Learned potentials relaxed some other structures of this formula and put them higher, and DFT didn't calculate them, so one may still be lower."]}, "run_times": {"this_property": ["Our DFT code, r²SCAN single point, 2 runs (8 atoms): 7 s (75 k-points) and 12 s (200 k-points) on 4 vCPUs (AMD EPYC).", "Our DFT code, r²SCAN single point with band energies, 3 runs (8 atoms): from 9 s (147 k-points, bands at 3 k-points) to 21 s (147 k-points, bands at 70 k-points) on 4 vCPUs (AMD EPYC), summing to 39 s.", "Our DFT code, HSE06 single point with band energies (8 atoms, 75 k-points, bands at 2 k-points): 49 s on 16 vCPUs (AMD EPYC).", "Our DFT code, r²SCAN DFPT Γ-point phonons, permittivity and Born charges with their ground state (8 atoms, 147 k-points, further k-points of its own for the field's response): 54 s on 16 vCPUs (AMD EPYC).", "pydefect, finite-size charge corrections, 18 runs: 2 to 3 s each on 4 vCPUs, summing to 48 s.", "Its runs, timed or not, include those on the perfect crystal, and any on an element, but not those behind its hull of competing phases."]}}